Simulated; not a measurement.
{"formula": "HfW2", "space_group": "Fd-3m", "property": "phonon-limited electrical resistivity", "method": {"name": "Harmonic phonons and their coupling to the electrons by linear response in PBEsol, with spin–orbit coupling, and then the Boltzmann equation, whose result our own script scales to the converged plasma energy", "program": "dft", "known_error": "In our tests on 16 heavy metals it gave 0.6 to 1.3 times the measured resistivities, and typically 0.85 times."}, "notes": ["The mesh of phonons stands for a supercell 13 Å wide. The electrons' smearing of 0.4 eV, with which the phonons were calculated, can hide a weak charge-density wave. For the sums over the Fermi surface, the phonons and their coupling were interpolated onto a much denser mesh.", "The wire is a square one along an edge of the cubic cell, whose walls scatter every electron diffusely. Wires in other directions may differ: in our two tests on cubic metals, they gave up to 7% more in NiAl, and about twice as much in ReO₃.", "In our tests on 19 superconductors, which were without spin–orbit coupling, λ in PBEsol missed the value inferred from experiment by a factor of 1.4 on average.", "It's in PBEsol since the DFT code's linear response in r²SCAN doesn't take spin–orbit coupling."], "caution": "Some of these results are doubtful; see the notes after them.", "structure": {"origin_choice": 2, "cell": {"a": 7.587}, "sites": [["Hf", "8a", 0.125, 0.125, 0.125], ["W", "16d", 0.5, 0.5, 0.5]], "relaxed_in": "r²SCAN", "starting_structure": "a measured one from the Crystallography Open Database"}, "values": {"resistivity_300K_microohm_cm": 11, "resistivity_rise_300K_percent_per_K": 0.36, "resistivity_77K_microohm_cm": 1.6, "resistivity_of_8nm_wire_along_best_of_three_axes_300K_microohm_cm": 29, "current_weighted_mean_free_path_300K_nm": 15, "drude_lifetime_300K_fs": 21, "electronic_thermal_conductivity_by_wiedemann_franz_300K_W_per_m_K": 69, "plasma_energy_eV": 4.7, "root_mean_square_fermi_speed_1e6_m_per_s": 0.6, "states_of_both_spins_at_fermi_level_per_eV_per_atom": 0.42, "electron_phonon_coupling_lambda": 0.2, "transport_electron_phonon_coupling": 0.2, "phonon_energy_below_which_half_of_the_transport_coupling_lies_meV": 18, "phonon_energy_below_which_half_of_the_resistivity_at_77K_lies_meV": 17}, "ground_state": {"method": "r²SCAN", "program": "dft", "energy_above_hull_meV_per_atom": 0, "magnetic_order": "none"}, "notes_on_the_results": {"notes": ["The values aren't for the structure given, but for the one to which it relaxes again in PBEsol without spin–orbit coupling, where its volume is 1.7% smaller.", "In μΩ cm, the resistivity is 1207 times the transport coupling, λ_tr, over the square of the plasma energy in eV, times 0.96 for how fully 300 K excites the phonons, and times 1.00 for the rest: the current favours the states that scatter least, and the bands change within kT of the Fermi level. The rise with temperature and the value at 77 K are by Ziman's formula, which at 77 K lay 10 to 80% above the full Boltzmann equation in our tests.", "The mean free path isn't scaled to the converged plasma energy, and its convergence with the mesh for the Fermi surface wasn't checked. With an eighth of the points on the mesh for the Fermi surface, the resistivity comes out 3% lower, and the wire's differs by 3%. The full mesh's density of states is within 3% of the converged one. The phonons' own mesh wasn't refined. At q = (0.5, 0.5, 0.5) in the reciprocal axes of the cell that is given, where a distortion would double the primitive cell, the phonons are merely interpolated, so an instability there could be missed.", "The remaining notes are on the crystal's structure and ground state.", "Only estimates put some other structures of this formula higher, so one may still be lower. They rest partly on a stored DFT result in the DFT code's r²SCAN, and partly on a structure that a learned potential relaxed, and DFT didn't."]}, "run_times": {"this_property": ["PBEsol single point, 2 runs (6 atoms): 3 s (9×9×9 k-mesh) and 5 s (5×5×5 k-mesh) on 4 vCPUs.", "PBEsol relaxation (6 atoms, 7×7×7 k-mesh, 4 steps): 6 s on 4 vCPUs (AMD EPYC).", "PBEsol+SOC DFPT electron–phonon coupling with its ground state, Boltzmann resistivity and Eliashberg equations (6 atoms, 432 k-points, 16-point q-mesh, 8,192-point fine k- and q-mesh): 3.0 h on 60 vCPUs (Intel Xeon).", "Together these used 178 vCPU-hours."]}}